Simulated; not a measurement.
{"formula": "MgAl2TeSe3", "space_group": "P1", "property": "refractive index and optical absorption", "method": {"name": "r²SCAN+rVV10 by independent particles, moved to HSE06's gap, without excitons, local fields, phonons or spin–orbit coupling", "program": "dft", "known_error": "In our tests on 54 crystals with direct gaps over 1.2 eV, it missed the refractive index measured below the gap by 3% on average, while Abbe numbers were about a quarter too high, and absorption near the edge was often only half the measured."}, "notes": ["If p, d or f levels of Te form a band edge, spin–orbit coupling mixes them, which can brighten a weak or forbidden transition, though not one that parity forbids, and can shrink the spread between polarisations.", "The onsets share the error of HSE06's gap. In our tests on 150 semiconductors to which it gave 1 to 4 eV, HSE06 missed the measured gap by 0.3 eV on average, and was up to about 1 eV too narrow in ionic ones.", "The remaining notes are on the crystal's structure and ground state.", "The gap in r²SCAN+rVV10 is typically 20 to 30% too narrow, by our tests."], "caution": "Some of these results are doubtful; see the notes after them.", "values": {"refractive_index_at_long_wavelengths": 2.35, "electronic_permittivity": 5.5, "refractive_index_at_589_nm": 2.47, "refractive_index_at_589_nm_by_polarisation": {"at 28° from b": 2.46, "nearly perpendicular to the bc plane": 2.46, "at 53° from c": 2.49}, "birefringence_at_long_wavelengths": 0.024, "birefringence_at_589_nm": 0.034, "abbe_number": 15, "onset_of_direct_absorption_at_1_per_μm_eV": 3.54, "onset_above_band_gap_eV": 0.38, "onset_of_direct_absorption_at_10_per_μm_eV": 4.05, "direct_absorption_at_589_nm_per_μm": 0, "efficiency_of_an_ideal_solar_cell_0.5_μm_thick_by_direct_absorption_percent": 1.3}, "structure": {"cell": {"a": 5.813, "b": 5.918, "c": 6.777, "alpha": 114.17, "beta": 114.57, "gamma": 91.13}, "sites": [["Mg", "1a", 0, 0, 0], ["Al", "1a", 0.2155, 0.739, 0.4786], ["Al", "1a", 0.4734, 0.5148, 0.9916], ["Te", "1a", 0.5923, 0.1392, 0.7078], ["Se", "1a", 0.1052, 0.6082, 0.7261], ["Se", "1a", 0.372, 0.4054, 0.2553], ["Se", "1a", 0.8476, 0.8663, 0.2523]], "relaxed_in": "r²SCAN+rVV10", "starting_structure": "a calculated one from the Open Quantum Materials Database"}, "ground_state": {"method": "r²SCAN+rVV10", "program": "dft", "energy_above_hull_meV_per_atom": 11, "magnetic_order": "none"}, "notes_on_the_results": {"notes": ["Every transition is moved up by 0.40 eV, which makes the least direct gap 3.25 eV, as in HSE06. The band gap in HSE06 is 3.16 eV, and without phonons nothing is absorbed between the two.", "The transition across r²SCAN+rVV10's least direct gap, at Γ, is weak: its Kane energy 2|p|²/m is 0.80 eV, as a mean over polarisations. The first transition at that point whose mean Kane energy is 1 eV or more lies 0.23 eV higher.", "Some polarisation reaches 1 per μm at 3.41 eV, and at 3.64 eV all of them do, a spread of 0.23 eV. The first polarisation lies at 9° from c and the last at 19° from b, 89° apart.", "Up to 10 eV, the mean ε₂, smoothed, has a peak of 12 at 6.2 eV.", "Sunlight (AM1.5G) offers 1.2 mA/cm² above the band gap of 3.16 eV, of which a film 500 nm thick on a mirror, with no reflection at its front, absorbs 0.5 by direct transitions. With only the radiative loss of a perfect absorber with that gap, a film's efficiency would be 1.3%.", "Spin–orbit coupling, which is left out, narrows the least direct gap by 0.13 eV, and may move the onsets by as much."]}, "run_times": {"this_property": ["HSE06 single point with band energies (7 atoms, 4×4×4 k-mesh, bands at 1 k-point): 26 s on 16 vCPUs (AMD EPYC).", "r²SCAN+rVV10 single point with independent-particle optics, 2 runs (7 atoms, 100 k-points): 41 s (1 k-point for the optics, 16 empty bands) and 3.9 min (35 empty bands) on 4 vCPUs (AMD EPYC).", "Together these used 25 vCPU-minutes."]}}